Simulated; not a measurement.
{"formula": "LaMn4O(BO3)3", "space_group": "Cm", "property": "surface energy and band edges", "of": {"face": "(2 0 -1)", "terminations": ["3 O, with 2 O at 0.11 Å beneath it as cut", "2 O, with 2 O at 0.20 Å and OB2 at 0.52 Å beneath it as cut"]}, "method": {"name": "r²SCAN+U (U = 1.7 eV on Mn) on a slab", "program": "dft"}, "notes": ["The cut breaks 10.9 Mn–O (2.19 to 2.28 Å) and 2.7 La–O (2.30 to 2.40 Å) bonds per nm², for the two new faces together.", "The slab's two sides differ, so its energy and stress are their means, and any pair of numbers is in the order of the terminations.", "With a U, the d or f electrons at a face may have several states, and no other was sought.", "The slab is bare and stoichiometric. A learned potential (PET-OMat) chose its cut.", "The remaining notes are on the crystal's structure and ground state.", "In our tests on oxides of divalent Mn or Ni, the gap in r²SCAN with a U was mostly too narrow, by up to 1.8 eV.", "r²SCAN+U can choose the wrong magnetic order, or give one to a crystal that really has none."], "caution": "Some of these results are doubtful; see the notes after them.", "values": {"mean_surface_energy_J_per_m2": null, "ionisation_energy_eV": null, "electron_affinity_eV": null}, "structure": {"cell": {"a": 7.816, "b": 15.512, "c": 3.447, "beta": 100.25}, "sites": [["La", "2a", -0.0022, 0, -0.0017], ["Mn", "4b", 0.1557, 0.3845, 0.3476], ["Mn", "4b", 0.2968, 0.1783, 0.6775], ["B", "2a", 0.3994, 0, 0.7248], ["B", "4b", 0.4762, 0.3011, 0.1058], ["O", "2a", 0.2223, 0, 0.6032], ["O", "2a", 0.799, 0, 0.4152], ["O", "4b", 0.129, 0.1532, 0.1115], ["O", "4b", 0.3212, 0.3353, 0.9133], ["O", "4b", 0.478, 0.2235, 0.2974], ["O", "4b", 0.4852, 0.0776, 0.7835]], "relaxed_in": "r²SCAN+U (U = 1.7 eV on Mn)", "starting_structure": "a calculated one from the Open Quantum Materials Database", "slab": {"atoms": 108, "thickness_A": 16.8, "surface_cell": {"a": 9.08, "b": 9.08, "gamma": 62.7}}}, "ground_state": {"method": "r²SCAN+U", "program": "dft", "energy_above_hull_meV_per_atom": 40, "magnetic_order": "antiferromagnetic"}, "notes_on_the_results": {"notes": ["As cut, the slab has an electric field inside, from a polar cut or from charge that passes between its sides, and it wasn't relaxed. Another termination of this face needn't have one. Such a field tilts a slab's levels, and makes its energy depend on its thickness. So its figures are unreliable, and none is given as a value."], "on_the_method": {"known_error": "None applies, since it gives no value."}}, "run_times": {"this_property": ["The learned potential PET-OMat, first guess at the structure, which DFT may not use (18 atoms): 12 s on 4 vCPUs (Intel Xeon).", "The learned potential PET-OMat, screening and relaxations of candidate slabs, 6 runs: from 8 s (at most 96 atoms) to 10 min (at most 96 atoms, 12 faces) on 16 vCPUs, summing to 21 min.", "r²SCAN+U single point, 26 runs (spin-polarised): from 8 s (18 atoms, 72 k-points) to 22 min (108 atoms, 49 k-points, cell with vacuum) on 16 vCPUs, summing to 2.5 h.", "r²SCAN+U single point, 2 runs (180 atoms, 28 k-points, spin-polarised, cell with vacuum): 12 to 14 min each on 32 vCPUs (AMD EPYC).", "r²SCAN+U relaxation in a fixed cell, 6 runs (spin-polarised, cell with vacuum): from 45 s (36 atoms, 15 k-points, 7 steps) to 23 min (108 atoms, 25 k-points, 10 steps) on 16 vCPUs, summing to 31 min.", "r²SCAN+U single point with band energies, 2 runs (spin-polarised): 8 s (18 atoms, 45 k-points, bands at 1 k-point) and 3.4 min (54 atoms, 18 k-points, bands at 38 k-points, cell with vacuum) on 16 vCPUs.", "HSE06 single point with band energies (18 atoms, 45 k-points, bands at 2 k-points, spin-polarised): 90 s on 16 vCPUs (Intel Xeon).", "HSE06 single point, 2 runs (spin-polarised, cell with vacuum): 2.2 min (36 atoms, 8 k-points) and 8.8 min (72 atoms, 9 k-points) on 16 vCPUs (Intel Xeon).", "Together these used 71 vCPU-hours.", "These runs were for 8 cuts of its faces together."]}}